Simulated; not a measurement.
{"formula": "Tl5NpS4", "space_group": "C2/m", "property": "plasma frequency and Fermi velocity", "method": {"name": "r²SCAN+rVV10", "program": "The DFT code and BoltzTraP2 26.3.1", "known_error": "In our tests on 28 metals, its plasma frequencies missed the measured ones by 13% in the median and were mostly too high, most of all in the magnets Fe and FeSn, at 1.7 and 2.6 times the measured."}, "notes": ["BoltzTraP2 interpolated the bands from 1104 irreducible k-points. The sums over the Fermi surface are at 300 K, without spin–orbit coupling. The plasma frequency is Drude's, unscreened. All electrons are taken to have one mean free path λ, which isn't calculated. Correlations that make electrons heavier are left out.", "In reality an actinide's 5f bands are much changed by spin–orbit coupling and by correlation, which are left out, so these figures are only a rough guide wherever those bands reach the Fermi level.", "These are the figures of the magnetic order that is given, and can change much with that order.", "The remaining notes are on the crystal's structure and ground state.", "A partly filled 5f shell has several states in r²SCAN, and a calculation can end in one that is up to 0.1 eV per atom above the lowest, with another gap and another ranking of the magnetic orders.", "The ground state's moments on neptunium are the spins alone, without the orbital moments that spin–orbit coupling brings. The real moments on neptunium, and their order, may be quite different, or they may vanish.", "r²SCAN puts the filled 5f levels of neptunium too high and the empty ones too low, which can close a gap, and then makes its magnetic order unreliable.", "r²SCAN+rVV10 can give a metal moments that are too large, or that the real one lacks, and can choose the wrong order."], "caution": "Some of these results are doubtful; see the notes after them.", "values": {"plasma_frequency_eV": 1.23, "rms_fermi_velocity_1e5_m_per_s": 2.93, "resistivity_times_mean_free_path_1e-16_ohm_m2": 103, "lowest_plasma_frequency_eV": 0.54, "highest_plasma_frequency_eV": 1.68, "resistivity_times_mean_free_path_along_best_axis_1e-16_ohm_m2": 52.5, "resistivity_times_mean_free_path_along_worst_axis_1e-16_ohm_m2": 480, "spin_polarisation_of_current_percent": 25}, "structure": {"cell": {"a": 18.075, "b": 4.116, "c": 8.323, "beta": 111.79}, "sites": [["Tl", "2a", 0, 0, 0], ["Tl", "4i", 0.303, 0, 0.1908], ["Tl", "4i", 0.3466, 0, 0.7117], ["Np", "2c", 0, 0, 0.5], ["S", "4i", 0.161, 0, 0.538], ["S", "4i", 0.468, 0, 0.2564]], "relaxed_in": "r²SCAN+rVV10", "starting_structure": "a calculated one from the Alexandria database"}, "ground_state": {"method": "r²SCAN+rVV10", "program": "dft", "energy_above_hull_meV_per_atom": 29, "magnetic_order": "ferromagnetic", "kind_of_order_is_decided_in_this_method": false}, "notes_on_the_results": {"notes": ["The plasma frequency is 1.68 eV along b, 1.20 at 13° from the normal to the ab plane and 0.54 at 13° from a, with a root mean square of 1.23.", "The resistivity times λ is 52.5 × 10⁻¹⁶ Ω m² along b, 123 at 11° from the normal to the ab plane and 480 at 11° from a, with a harmonic mean of 103.", "The mean plasma frequency is 0.97 eV for the majority spin and 0.76 eV for the minority spin, which add in squares. In these sums the two spins have 0.15 and 0.05 states per eV and atom, with root-mean-square velocities of 2.67 and 3.60 × 10⁵ m/s. With one relaxation time, the current's spin polarisation is 25%, in favour of the majority spin.", "In this method it has few carriers, whose number rests on a slight overlap of the bands, so these figures are only rough.", "The remaining notes are on the crystal's structure and ground state.", "The magnetic order is undecided, since an order that lay near or below parallel spins in rougher runs has no final run on this structure.", "A distortion to a lower symmetry strains the crystal by up to 0.5% and shifts atoms by up to 0.01 Å, which is averaged out in the structure that is given.", "Spin–orbit coupling takes the ground state's density of states at the Fermi level from 0.19 to 0.23 per eV per atom."]}, "run_times": {"this_property": ["r²SCAN+rVV10 single point with band energies, 6 runs (10 atoms, 300 k-points, spin-polarised): from 3.5 min (bands at 320 k-points) to 5.6 min (bands at 552 k-points) on 16 vCPUs (Intel Xeon), summing to 26 min.", "BoltzTraP2, band interpolation and Boltzmann transport, 3 runs (10 atoms, 4 bands): from 3 s (138 irreducible k-points) to 5 s (1,104 irreducible k-points) on 4 vCPUs (AMD EPYC), summing to 11 s.", "Together these used 6.9 vCPU-hours."]}}